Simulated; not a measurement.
{"formula": "BN", "crystal": "cubic BN", "space_group": "F-43m", "property": "how much a point defect lowers the lattice thermal conductivity", "of": {"defect": "Mo on B's site", "site": "4a (0, 0, 0)", "charge": 1, "unpaired_electrons": 2, "guest's_distance_from_that_site_in_r²SCAN_Å": 0.0, "masses_amu": {"Mo": 96.0, "B": 10.8}, "1e20_per_cm3_as_percent_of_the_atoms": 0.059}, "series": ["Defects on B's site in cubic BN, at a charge of +1, as scatterers of heat", "Mo on B's site in cubic BN, at each charge, as a scatterer of heat", "Mo on B's site in different crystals, at a charge of +1, as a scatterer of heat"], "method": {"programs": "VASP 6.6.1 for the forces, phono3py 4.13 for three-phonon scattering and the Boltzmann equation, FourPhonon 1.3 for four-phonon scattering, and our own scripts for the sum over the three lowest branches, isotope scattering (by Tamura's formula), relaxations, force constants and T-matrix", "steps": ["The defect's spin and starting structure were taken from a separate search of ours in VASP, among several structures. By that search's energies in r²SCAN, set against HSE06's band edges, this is its stable charge for Fermi levels from 0.82 to 4.02 eV above the valence-band top, in a gap of 5.79 eV.", "It was relaxed in r²SCAN in supercells of 64 and 216 sites, and from r²SCAN's structure in HSE06 and in PBEsol in 64, each at that method's own lattice constants, in a uniform background charge, with its spin held. Since one k-point can distort a defect in the small supercell, r²SCAN relaxed it there with 4 symmetric ones, and the force that one alone then leaves was taken out of the other two methods' relaxations. Its distances and stretching constants are given for the large supercell in r²SCAN, and for the small one in the other two. ", "In each of those, force constants were calculated for the guest and its first neighbours, and for any far-moved or spin-bearing atoms and their neighbours, by moves of ±0.02 Å, with symmetry used for equivalent atoms. In r²SCAN's small supercell that was done for the nearest 17 atoms, out to about the second neighbours, and every method takes the outer ones' part from there. HSE06 and PBEsol take the change from the small supercell to the large one from r²SCAN. Further out, to about 7 Å, the change in the force constants comes from the defect's strain and the pure crystal's third-order constants.", "Each phonon's rate of scattering is the T-matrix's, which holds to all orders for one defect in an endless crystal (after Mingo and others, 2010). It's averaged over the defect's orientations, multiplied by the concentration, and added to the phonon's other rates. A rate that is given for a frequency is a weighted mean over the phonons within about 12% of it, each scaled to it as the fourth power (or within about 20% and as the square, for the pure crystal's). So near a sharp resonance it can be far from the rate at that very frequency. Mass and bonds interfere, so their separate parts don't add up to the whole. A resonance here is a frequency at which one scattering channel's phase shift rises through an odd multiple of π/2, where that channel scatters as strongly as it can. It may be sharp or very broad, and is counted only if the shift goes on by at least 0.1π before it falls back. The shifts are found with the crystal's spectrum smoothed over about 0.2% of its highest frequency, so a resonance that needs a sharper feature of that spectrum, such as a flat band's edge, isn't counted. In 200 tests on coarser grids of frequencies and wavevectors, 96% gave the same result within 3%. In the others the lowest resonance moved by up to 60%, or was found on only one grid.", "The pure crystal was relaxed in each method, at 0 K and with no thermal expansion. HSE06's was relaxed in r²SCAN with the hybrid's change in the forces and stress added, as found in a supercell of 64 atoms.", "Its harmonic force constants come from moving each atom by ±0.02 Å, in r²SCAN in a supercell of 216 atoms. HSE06's and PBEsol's are those, plus the method's own difference from r²SCAN in 64 atoms. Each supercell has one k-point, away from Γ, and a cutoff of 420 eV. The dipoles' long-range part has VASP's Born charges in PBEsol, and the electronic permittivity in r²SCAN from our DFT code. It's multiplied by 0.97 in HSE06 and 0.83 in PBEsol, as fitted to their distant force constants.", "Its third- and fourth-order constants were fitted to the forces in small, randomly shaken supercells, in r²SCAN and in PBEsol. HSE06 has no fit of its own. It takes r²SCAN's, with the third order multiplied by 1.06, the ratio of the two methods' cubic forces in one shaken supercell.", "The conductivity is the lattice's alone, with three-phonon, four-phonon and natural isotope scattering, and is a mean over directions unless one is named. Relaxation times were summed over a mesh of 29,791 wavevectors, except in the three lowest branches, which our own script summed over 6,000 distinct ones that crowd towards Γ. There the three- and four-phonon rates are interpolated, with the three-phonon ones near Γ calculated on meshes two and four times as fine. For longer waves than were calculated, both are taken to fall as the square of the frequency. What the full solution of the Boltzmann equation adds to the relaxation times' result was taken from a mesh of 9,261 wavevectors, and the tunnelling between branches was added."], "known_error": "This method missed our pass mark against measurements at 300 K. For 11 impurities that give few free carriers, r²SCAN's added thermal resistivity is typically off by a factor of 1.6, either way, where the mark was 1.5. The worst three are off by 2.5 to 3, and the conductivity itself typically by 22%. Of 21 pairs of their samples that differ clearly, 15 are in the right order. A twelfth impurity gave no result. It's much worse for dopants that give free carriers. For five in Si, 3C-SiC and GaN, the measured added resistivity is typically four times r²SCAN's, and can be far more, probably because the carriers' own scattering is left out. So these values aren't those of a crystal with that many free carriers. The change in the force constants is cut off beyond the nearest atoms, in every method alike. Against r²SCAN's own forces for a frozen sound wave, on ten dopants, that put the bonds' part of the scattering off by about 10% in the middle of the acoustic band, and by a typical factor of 1.5 (2.7 at worst) at the lowest frequencies tested, either way. Against published calculations of 12 defects, r²SCAN's added resistivity is within 40% for nine. For three shallow dopants it's about two to four times smaller than theirs, which we haven't explained."}, "results": {"r²SCAN": {"mean_conductivity_at_300_K_without_free_carriers_W_per_m_K": {"pure": 788, "1e17 per cm³": 783, "1e18 per cm³": 755, "1e19 per cm³": 627, "1e20 per cm³": 303, "1e21 per cm³": 76.7}, "defects_per_cm3_that_lower_it_by": {"a tenth": 3.4e+18, "half": 5.6e+19}, "with_1e20_defects_per_cm3": {"fall_at_300_K_percent": 61, "added_thermal_resistivity_at_300_K_m_K_per_kW": 2.0, "conductivity_at_300_K_with_part_of_the_scattering_W_per_m_K": {"the change of mass alone": 326, "the change of the bonds alone": 335}, "other_conductivities_W_per_m_K": {"at 200 K": {"pure": 1530, "with_defects": 363}, "at 400 K": {"pure": 588, "with_defects": 285}, "at 600 K": {"pure": 414, "with_defects": 247}, "with boundaries that limit free paths to 20 nm, at 300 K": {"pure": 67.5, "with_defects": 56.2}, "with boundaries that limit free paths to 100 nm, at 300 K": {"pure": 216, "with_defects": 137}, "with boundaries that limit free paths to 1000 nm, at 300 K": {"pure": 535, "with_defects": 228}}, "below_which_half_of_the_heat_is_carried_by_relaxation_times_at_300_K": {"frequency_THz": {"pure": 11}, "free_path_nm": {"pure": 270}}, "mean_scattering_rates_of_phonons_at_300_K_per_ns": {"3 THz": {"by_the_defects": 4.9, "by_their_mass_alone": 1.5, "by_their_bonds_alone": 0.54, "in_the_pure_crystal": 5.4}, "4 THz": {"by_the_defects": 100, "by_their_mass_alone": 6.6, "by_their_bonds_alone": 1.9, "in_the_pure_crystal": 9.0}, "6 THz": {"by_the_defects": 110, "by_their_mass_alone": 150, "by_their_bonds_alone": 16, "in_the_pure_crystal": 19}, "8 THz": {"by_the_defects": 52, "by_their_mass_alone": 520, "by_their_bonds_alone": 130, "in_the_pure_crystal": 27}, "12 THz": {"by_the_defects": 74, "by_their_mass_alone": 78, "by_their_bonds_alone": 190, "in_the_pure_crystal": 39}, "16 THz": {"by_the_defects": 110, "by_their_mass_alone": 60, "by_their_bonds_alone": 130, "in_the_pure_crystal": 69}}}, "lowest_resonance": {"frequency_THz": 4.7}, "the_guest's_neighbours": [{"to": "4 N", "distance_Å": 1.87, "stretching_constant_eV_per_Å2": 26.3}], "B's_neighbours_in_the_pure_crystal": [{"to": "4 N", "distance_Å": 1.56, "stretching_constant_eV_per_Å2": 9.3}], "principal_stiffnesses_against_moving_that_atom_alone_eV_per_Å2": {"Mo": [38.0, 38.0, 38.0], "B in the pure crystal": [33.1, 33.1, 33.1]}}, "HSE06": {"mean_conductivity_at_300_K_without_free_carriers_W_per_m_K": {"pure": 879, "1e17 per cm³": 873, "1e18 per cm³": 841, "1e19 per cm³": 695, "1e20 per cm³": 329, "1e21 per cm³": 83.0}, "defects_per_cm3_that_lower_it_by": {"a tenth": 3.3e+18, "half": 5.3e+19}, "with_1e20_defects_per_cm3": {"fall_at_300_K_percent": 63, "added_thermal_resistivity_at_300_K_m_K_per_kW": 1.9, "conductivity_at_300_K_with_part_of_the_scattering_W_per_m_K": {"the change of mass alone": 347, "the change of the bonds alone": 357}, "other_conductivities_W_per_m_K": {"at 200 K": {"pure": 1720, "with_defects": 392}, "at 400 K": {"pure": 651, "with_defects": 310}, "at 600 K": {"pure": 460, "with_defects": 271}, "with boundaries that limit free paths to 20 nm, at 300 K": {"pure": 69.4, "with_defects": 58.0}, "with boundaries that limit free paths to 100 nm, at 300 K": {"pure": 226, "with_defects": 143}, "with boundaries that limit free paths to 1000 nm, at 300 K": {"pure": 579, "with_defects": 243}}, "below_which_half_of_the_heat_is_carried_by_relaxation_times_at_300_K": {"frequency_THz": {"pure": 11}, "free_path_nm": {"pure": 310}}, "mean_scattering_rates_of_phonons_at_300_K_per_ns": {"3 THz": {"by_the_defects": 5.9, "by_their_mass_alone": 1.4, "by_their_bonds_alone": 0.61, "in_the_pure_crystal": 4.7}, "4 THz": {"by_the_defects": 260, "by_their_mass_alone": 6.1, "by_their_bonds_alone": 2.3, "in_the_pure_crystal": 8.4}, "6 THz": {"by_the_defects": 75, "by_their_mass_alone": 130, "by_their_bonds_alone": 20, "in_the_pure_crystal": 16}, "8 THz": {"by_the_defects": 46, "by_their_mass_alone": 580, "by_their_bonds_alone": 210, "in_the_pure_crystal": 23}, "12 THz": {"by_the_defects": 73, "by_their_mass_alone": 82, "by_their_bonds_alone": 170, "in_the_pure_crystal": 35}, "16 THz": {"by_the_defects": 110, "by_their_mass_alone": 61, "by_their_bonds_alone": 120, "in_the_pure_crystal": 65}}}, "lowest_resonance": {"frequency_THz": 4.5}, "the_guest's_neighbours": [{"to": "4 N", "distance_Å": 1.85, "stretching_constant_eV_per_Å2": 27.8}], "B's_neighbours_in_the_pure_crystal": [{"to": "4 N", "distance_Å": 1.56, "stretching_constant_eV_per_Å2": 10.5}], "principal_stiffnesses_against_moving_that_atom_alone_eV_per_Å2": {"Mo": [38.0, 38.0, 38.0], "B in the pure crystal": [34.8, 34.8, 34.8]}}, "PBEsol": {"mean_conductivity_at_300_K_without_free_carriers_W_per_m_K": {"pure": 844, "1e17 per cm³": 839, "1e18 per cm³": 809, "1e19 per cm³": 672, "1e20 per cm³": 321, "1e21 per cm³": 80.6}, "defects_per_cm3_that_lower_it_by": {"a tenth": 3.4e+18, "half": 5.4e+19}, "with_1e20_defects_per_cm3": {"fall_at_300_K_percent": 62, "added_thermal_resistivity_at_300_K_m_K_per_kW": 1.9, "conductivity_at_300_K_with_part_of_the_scattering_W_per_m_K": {"the change of mass alone": 337, "the change of the bonds alone": 342}, "other_conductivities_W_per_m_K": {"at 200 K": {"pure": 1640, "with_defects": 381}, "at 400 K": {"pure": 626, "with_defects": 299}, "at 600 K": {"pure": 436, "with_defects": 258}, "with boundaries that limit free paths to 20 nm, at 300 K": {"pure": 69.5, "with_defects": 57.9}, "with boundaries that limit free paths to 100 nm, at 300 K": {"pure": 225, "with_defects": 142}, "with boundaries that limit free paths to 1000 nm, at 300 K": {"pure": 566, "with_defects": 240}}, "below_which_half_of_the_heat_is_carried_by_relaxation_times_at_300_K": {"frequency_THz": {"pure": 11}, "free_path_nm": {"pure": 290}}, "mean_scattering_rates_of_phonons_at_300_K_per_ns": {"3 THz": {"by_the_defects": 8.3, "by_their_mass_alone": 1.5, "by_their_bonds_alone": 0.72, "in_the_pure_crystal": 5.2}, "4 THz": {"by_the_defects": 750, "by_their_mass_alone": 7.1, "by_their_bonds_alone": 2.7, "in_the_pure_crystal": 9.2}, "6 THz": {"by_the_defects": 55, "by_their_mass_alone": 170, "by_their_bonds_alone": 28, "in_the_pure_crystal": 17}, "8 THz": {"by_the_defects": 43, "by_their_mass_alone": 470, "by_their_bonds_alone": 330, "in_the_pure_crystal": 23}, "12 THz": {"by_the_defects": 78, "by_their_mass_alone": 75, "by_their_bonds_alone": 140, "in_the_pure_crystal": 37}, "16 THz": {"by_the_defects": 110, "by_their_mass_alone": 63, "by_their_bonds_alone": 120, "in_the_pure_crystal": 69}}}, "lowest_resonance": {"frequency_THz": 4.3}, "the_guest's_neighbours": [{"to": "4 N", "distance_Å": 1.85, "stretching_constant_eV_per_Å2": 26.3}], "B's_neighbours_in_the_pure_crystal": [{"to": "4 N", "distance_Å": 1.56, "stretching_constant_eV_per_Å2": 10.0}], "principal_stiffnesses_against_moving_that_atom_alone_eV_per_Å2": {"Mo": [35.3, 35.3, 35.3], "B in the pure crystal": [33.0, 33.0, 33.0]}}}, "agreement": "At 300 K, 1e20 of these defects per cm³ lower the mean conductivity by 61% in r²SCAN, 63% in HSE06 and 62% in PBEsol. So the methods agree closely on the added resistivity, whose largest value is 1.07 times the smallest. Beside that of the B that it replaces, the guest's mean stiffness is 15% higher in r²SCAN, 9% higher in HSE06 and 7% higher in PBEsol. In every method the changes of mass and of the bonds scatter about equally. The lowest resonance is at 4.7 THz in r²SCAN, 4.5 THz in HSE06 and 4.3 THz in PBEsol.", "structure": {"host": {"cell_in_Å": {"r²SCAN": {"a": 3.613}, "HSE06": {"a": 3.597}, "PBEsol": {"a": 3.607}}, "sites_in_r²SCAN": [["B", "4a", 0.0, 0.0, 0.0], ["N", "4c", 0.25, 0.25, 0.25]], "starting_structure": "a measured one from the Crystallography Open Database"}, "the_guest's_place_in_r²SCAN_as_fractions_of_the_cell": [0.001, 0.001, 0.999], "nearby_atoms_in_r²SCAN_in_Å_from_the_guest_with_x_along_a_and_y_in_the_plane_of_a_and_b": [["Mo", 0.0, 0.0, 0.0], ["N", 1.08, 1.08, 1.08], ["N", -1.08, -1.08, 1.08], ["N", -1.08, 1.08, -1.08], ["N", 1.08, -1.08, -1.08], ["B", 1.87, 1.87, 0.02], ["B", -0.02, 1.87, -1.87], ["B", 1.87, -0.02, -1.87], ["B", -1.87, -1.87, 0.02], ["B", -1.87, 0.02, -1.87], ["B", 1.87, 0.02, 1.87], ["B", -0.02, -1.87, 1.87], ["B", 1.87, -1.87, -0.02], ["B", 0.02, -1.87, -1.87], ["B", -1.87, 1.87, -0.02], ["B", -1.87, -0.02, 1.87], ["B", 0.02, 1.87, 1.87]]}, "notes": {"on all the methods": ["These values are for this defect alone, spread at random, with no clusters or precipitates. The higher concentrations may be far more than the crystal can dissolve.", "A charged defect comes with free carriers or with other defects that balance its charge, and their own scattering is left out, as is any heat that carriers conduct. For a shallow dopant, the free carriers can scatter more than the dopant does.", "The charge's pull on the ions is included only within the supercell. In 16 tests in r²SCAN, carrying it on to 11 Å by Coulomb's law typically raised the added resistivity by about 10% (from −4 to +21%), so it's probably a little low here, unless other charges screen that pull. The rates at the lowest frequencies typically rose by half, and at most nearly threefold, while some others fell. In 56 more tests it moved the lowest resonance by over 10% in about a tenth, and at most by a factor of two.", "Scattering by the defect's spin, or by its hopping between equivalent distortions, is left out.", "Spin–orbit coupling is left out.", "In r²SCAN, the added resistivity at 1e20 per cm³ changes by 1.7% without the finest mesh of wavevectors, by relaxation times, and by 1.4% if the second neighbours' own force constants come from the strain alone.", "In the small supercell, one k-point leaves a force of up to 0.21 eV/Å in r²SCAN on the structure that was relaxed with several. So the defect feels its periodic images strongly there, and the other methods' differences from r²SCAN are less sure.", "The pure crystal's own force constants and scattering rates were calculated once beforehand, in 86 core-hours, which the runs below leave out.", "VASP prints its BRMIX warning once in a charged cell's first, rough run, since that starts from neutral atoms' density. That one is harmless."]}, "run_times": ["r²SCAN relaxation in VASP, 2 runs (64 to 216 atoms): 349 to 958 s each on 32 vCPUs (AMD EPYC, Intel Xeon).", "r²SCAN relaxation in VASP (64 atoms): 45 s on 16 vCPUs (AMD EPYC).", "r²SCAN force constants in VASP (64 atoms): 588 s on 16 vCPUs (AMD EPYC).", "the change in the force constants, and the supercell's stability, 4 runs: 1 to 2 s each on 4 vCPUs (AMD EPYC, Intel Xeon).", "r²SCAN force constants in VASP, 2 runs (216 atoms): 1,107 to 1,161 s each on 32 vCPUs (AMD EPYC).", "the T-matrix, and the Boltzmann equation in phono3py, 3 runs: 292 to 402 s each on 16 vCPUs (AMD EPYC, Intel Xeon).", "the scattering's phase shifts, for any resonances, 3 runs: 78 to 102 s each on 16 vCPUs (AMD EPYC, Intel Xeon).", "HSE06 relaxation in VASP (64 atoms): 308 s on 16 vCPUs (AMD EPYC).", "HSE06 single point, with the orbitals' phases, in VASP (64 atoms): 122 s on 16 vCPUs (AMD EPYC).", "HSE06 force constants in VASP (64 atoms): 1,776 s on 16 vCPUs (AMD EPYC).", "PBEsol relaxation in VASP (64 atoms): 46 s on 16 vCPUs (AMD EPYC).", "PBEsol force constants in VASP (64 atoms): 251 s on 16 vCPUs (Intel Xeon)."]}